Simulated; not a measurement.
{"formula": "Pb5I2F8", "space_group": "R3m", "property": "Seebeck coefficient against doping and temperature", "of": {"carriers": "holes"}, "method": {"name": "Boltzmann equation at a constant relaxation time, on r²SCAN's bands with spin–orbit coupling and without rVV10", "program": "The DFT code and BoltzTraP2 26.3.1", "known_error": "In our only tests with gaps over 1 eV in r²SCAN, on three oxides and TiCoSb, whose gaps reach 2.2 eV, it fell short of all 14 measured coefficients, typically by a third. Our checks add no k-points between the lines that a note describes, so a value can occasionally be off by several times what they show, above all where many bands cross near an edge, as in a supercell."}, "notes": ["Each mass is that of one parabolic band with as many holes and the same conductivity or Seebeck coefficient.", "While one sign of carrier conducts, the coefficient depends on how the relaxation time changes with energy, and not on its length. The second set of values has scattering in proportion to the density of states, which in doped crystals missed measurements by more, nearly always falling short, and sometimes had the wrong sign.", "Doping only moves the Fermi level in the static crystal's bands, which is crude at 10²¹ per cm³. Phonon drag and polarons are left out, and whether the crystal can be so doped or so heated isn't calculated.", "The remaining notes are on the crystal's structure and ground state.", "Without spin–orbit coupling, the gap in r²SCAN+rVV10 of a halide of Tl or Pb is typically about 10% too narrow.", "With spin–orbit coupling a gap in r²SCAN+rVV10 is usually too narrow, so it needn't be nearer the real one than the gap without."], "caution": "Some of these results are doubtful; see the notes after them.", "structure": {"cell": {"a": 4.266, "c": 56.711}, "sites": [["Pb", "3a", 0, 0, 0], ["Pb", "3a", 0, 0, 0.0868], ["Pb", "3a", 0, 0, 0.2721], ["Pb", "3a", 0, 0, 0.4694], ["Pb", "3a", 0, 0, 0.5562], ["I", "3a", 0, 0, 0.7072], ["I", "3a", 0, 0, 0.8431], ["F", "3a", 0, 0, 0.1287], ["F", "3a", 0, 0, 0.2283], ["F", "3a", 0, 0, 0.3233], ["F", "3a", 0, 0, 0.4242], ["F", "3a", 0, 0, 0.5985], ["F", "3a", 0, 0, 0.7753], ["F", "3a", 0, 0, 0.9096], ["F", "3a", 0, 0, 0.9601]], "relaxed_in": "r²SCAN+rVV10", "starting_structure": "a calculated one from the Materials Project"}, "values": {"net_doping_per_cm3": [1e+18, 1e+19, 1e+20, 1e+21], "seebeck_coefficient_microvolt_per_K": {"300 K": [487, 289, 99, 50], "600 K": [557, 360, 169, 84], "900 K": [620, 423, 234, 115]}, "seebeck_coefficient_with_scattering_by_density_of_states_microvolt_per_K": {"300 K": [475, 276, 83, 2], "600 K": [528, 329, 131, 0], "900 K": [565, 366, 169, 17]}, "seebeck_coefficient_by_axis_microvolt_per_K": {"a": {"300 K": [487, 289, 99, 50], "600 K": [557, 360, 169, 84], "900 K": [620, 423, 234, 115]}, "c": {"300 K": [null, null, null, 104], "600 K": [null, null, null, null], "900 K": [1000, 800, 587, 334]}}, "conductivity_over_relaxation_time_1e18_per_ohm_m_s": {"300 K": [0.024, 0.24, 2.1, 12], "600 K": [0.02, 0.2, 1.9, 12], "900 K": [0.017, 0.17, 1.6, 11]}, "conductivity_over_relaxation_time_by_axis_1e18_per_ohm_m_s": {"a": {"300 K": [0.036, 0.36, 3.2, 18], "600 K": [0.03, 0.3, 2.8, 18], "900 K": [0.026, 0.25, 2.4, 17]}, "c": {"300 K": [null, null, null, 0.0016], "600 K": [null, null, null, null], "900 K": [6.9e-07, 7e-06, 8.5e-05, 0.0024]}}, "fermi_level_below_the_valence_band_top_eV": {"300 K": [-0.1, -0.03, 0.06, 0.3], "600 K": [-0.23, -0.11, 0.03, 0.29], "900 K": [-0.4, -0.22, -0.02, 0.26]}, "conductivity_mass_in_electron_masses": {"300 K": [1.2, 1.2, 1.3, 2.3], "600 K": [1.4, 1.4, 1.5, 2.4], "900 K": [1.7, 1.7, 1.8, 2.5]}, "seebeck_mass_in_electron_masses": {"300 K": [0.95, 0.93, 0.77, 1.7], "600 K": [0.82, 0.82, 0.79, 1.5], "900 K": [0.89, 0.89, 0.92, 1.4]}, "highest_power_factor_over_relaxation_time_1e10_W_per_m_K2_s": {"300 K": 3.1, "600 K": 8.5, "900 K": 15}, "doping_at_that_power_factor_per_cm3": {"300 K": 1e+21, "600 K": 1e+21, "900 K": 1e+21}, "seebeck_coefficient_at_that_power_factor_microvolt_per_K": {"300 K": 50, "600 K": 84, "900 K": 115}, "with_a_coefficient_of_at_least_100_microvolt_per_K": {"highest_power_factor_over_relaxation_time_1e10_W_per_m_K2_s": {"300 K": 2.7, "600 K": 5.3}, "doping_at_that_power_factor_per_cm3": {"300 K": 4e+19, "600 K": 1e+20}, "seebeck_coefficient_at_that_power_factor_microvolt_per_K": {"300 K": 175, "600 K": 164}}, "gap_of_these_bands_eV": 2.49}, "ground_state": {"method": "r²SCAN+rVV10", "program": "dft", "energy_above_hull_meV_per_atom": 48, "magnetic_order": "none"}, "notes_on_the_results": {"notes": ["The bands have a gap of 2.49 eV, against a gap of 3.23 eV without spin–orbit coupling.", "The sums count the calculated bands' states within 1.2 eV of the band edges, with BoltzTraP2's limit on the Fermi function's argument (fd._FD_XMAX) set to 60. For the second set, our script finds the mean squared velocity at each energy in bins of 0.005 meV, on up to eight randomly shifted k-meshes.", "BoltzTraP2 interpolated the bands from 803 k-points that symmetry leaves distinct, and misses further points near the edges by about 1 meV. The crystal's lattice planes lie up to 18.9 Å apart, so each k-point near a band edge was put on a line of 16 across the zone, at right angles to those planes. As a check, the sums were repeated with lines of half as many, and with a Fourier series that is smoother from one line to the next, each time with other random shifts. That changes the given tables of Seebeck coefficients and conductivities by 5% or less, with a coefficient's size taken as at least 86 μV/K and at most 500. Any that it changes by over 5%, or doesn't give, is null, as is an axis's coefficient wherever its conductivity is. So is any mass or power factor that rests on one, or itself changes by over 10%, or whose best doping isn't settled.", "The values without an axis are for grains of all orientations side by side. It can conduct under 5% as well along c as it does at best, so the coefficient there is of little use.", "The highest power factor is sought among the dopings of 10¹⁷ to 10²¹ per cm³ that give the coefficient the carriers' own sign, and leave the Fermi level within 0.5 eV of the gap. At 300, 600 and 900 K it is still rising at one of those limits. At 300 and 600 K its coefficient is under 100 μV/K in size, so the carriers' own conduction of heat would leave a poor thermoelectric.", "The remaining notes are on the crystal's structure and ground state.", "The crystal's strongest bonds, judged by their lengths, formed layers before its relaxation, and now form a three-dimensional network."]}, "run_times": {"this_property": ["r²SCAN single point, 2 runs (15 atoms): 13 s (49 k-points) and 20 s (169 k-points) on 4 vCPUs (AMD EPYC).", "r²SCAN single point with band energies, 2 runs (15 atoms, 49 k-points): 18 s (bands at 19 k-points) and 26 s (bands at 29 k-points) on 4 vCPUs (AMD EPYC).", "r²SCAN+SOC single point with band energies, 2 runs (15 atoms, 49 k-points): 15 s (bands at 21 k-points) and 43 s (bands at 111 k-points) on 16 vCPUs (AMD EPYC).", "r²SCAN+SOC single point with band energies, 3 runs (15 atoms, 49 k-points, bands at 239 k-points): 2.4 to 2.9 min each on 16 vCPUs (Intel Xeon), summing to 7.8 min.", "BoltzTraP2, band interpolation and Boltzmann transport, 3 runs (15 atoms, 18 bands): from 20 s (407 irreducible k-points) to 1.8 min (803 irreducible k-points) on 4 vCPUs (AMD EPYC), summing to 3.4 min.", "Together these used 2.7 vCPU-hours."]}}